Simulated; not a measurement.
{"property": "core-level binding energies and their shifts (XPS)", "surface": "hydroxylated monoclinic ZrO₂(-111), with 4.5 bridging OH per nm²", "species": "EtOH (ethanol), adsorbed whole. Its O is bonded to 1 Zr of the surface. It donates 1 hydrogen bond. Within the slab 1 Zr–O bond opened.", "structure_from": "r²SCAN+rVV10 in our DFT code relaxed it, after a search with a learned potential. It's the lowest structure found in which the adsorbate stays whole, and its reactions, which may lead lower, weren't searched for. In that functional it lies at -1.38 eV from the clean slab and the free adsorbate.", "series": ["Core levels after adsorption of water and the alcohols, ROH, on hydroxylated monoclinic ZrO₂(-111), with 4.5 bridging OH per nm², changing the group R", "Core levels after adsorption of ethyl compounds, EtX, on hydroxylated monoclinic ZrO₂(-111), with 4.5 bridging OH per nm², changing the head group X", "Core levels after adsorption of EtOH on hydroxylated crystalline oxides, changing the oxide", "Core levels after adsorption of EtOH on monoclinic ZrO₂(-111), changing how the surface is ended"], "slab": "The slab was cut from the bulk crystal, with 3 trilayers, of which the lowest is held. Water was split on it, at places that were sought with the learned potential PET-MAD and ranked in r²SCAN+rVV10. Its back has the same ending, which is held too. Here its cell has 18 H, 79 O, 36 Zr and 2 C in all, on 1.33 nm², which makes 0.75 of the added species per nm². Every OH bridges two Zr, whereas half of those on the like face of HfO₂ are terminal, so the two differ in their sites as well as their cation.", "definition": "A binding energy is the energy that takes one electron out of that atom's core shell, with the other electrons relaxed and the nuclei held, as in the main line of an X-ray photoelectron spectrum (XPS). It counts from the clean face's vacuum level, with the substrate's own lines held where they are on the clean face, as spectra are aligned in practice. A measured spectrum counts from the sample's Fermi level, and so lies several eV lower, so it's the distances between the lines here, the substrate's included, that compare with one. A shift is this line less the other, so that a positive one is a higher binding energy. Its initial-state part is the change in the depth of the shell's Kohn–Sham level without a hole, and its final-state part is the rest, which is negative where the hole is better screened. Satellites, multiplets and vibrations are left out.", "method": "Plane-wave PAW DFT in VASP 6.6.1, in r²SCAN, HSE06 and PBEsol, all on that one structure, with a cutoff of 450 eV, real-space projectors, Gaussian smearing of 0.05 eV, the Γ point, and the Coulomb kernel cut off across the vacuum. The PAW files are H, O, Zr_sv and C. Each energy is the difference of two self-consistent total energies, with and without the hole (ΔSCF). The hole is spherical and has no spin, and the rest of the core is frozen. The runs have no spin. The electron leaves the slab. Our own classical correction turns the thin slab, with a hole in every cell, into a thick solid with one hole. It treats the hole as a charge in a layered dielectric (after Komsa and Pasquarello, Phys. Rev. Lett. 110, 095505, 2013), whose permittivity is the slab's own answer to a field in r²SCAN. With a hole the bands' fillings are held, with few or no empty bands, so VASP's warnings of too few bands and of their order are expected. The energy is minimised until a step gains under 3 meV, or for at most 16 steps (twice, if those still gain over 30), in PBEsol from the ground state's orbitals, and then in each other functional from the last one's. That aims at the state which grows out of the ground state, though where the hole pulls an empty level down, electrons can drift into it. Charges are Bader's, from critic2, and count the hole's own. They're only a rough guide to a shift, since a hole makes its atom's basin swell, and the border between two atoms of one element moves easily. So a species' gain of Bader electrons overstates what the hole draws from the slab, most of all where its atom is bonded to the surface. A bond here is a distance within about 0.4 Å of the sum of two covalent radii.", "scale": "The calculation gives only differences, so each functional is made to match one measured line of each element, which no shift depends on: O 1s at 539.9 eV in H2O gas (as given by Ozaki et al., 2016); C 1s at 290.84 eV in CH4 gas (as given by Wang and Chong, 2025); Zr 3d5/2 at 178.8 eV from the Fermi level in zirconium (as given by the X-Ray Data Booklet), with HSE06 made to match r²SCAN on ZrCl4 gas instead. ", "known_errors": "Our lab check was on OH, water and small molecules on oxides, half of them on TiO₂. r²SCAN missed 14 measured shifts between two lines of one element in one sample by 0.30 eV on average, or 11% of their mean size (HSE06 by 0.31 eV and PBEsol by 0.29 eV), and by 1.1 at most, and had the right sign in 14 of the 14 of 0.2 eV or more. It missed 4 distances between lines of unlike elements by 0.34 eV on average, or 0.16% (HSE06 by 0.26 eV and PBEsol by 0.53 eV), and by 0.5 at most. That met our own marks. It had no case like this one, with such a species on this sort of substrate, so these values' errors may be larger. A transition metal's own line in a compound is less sure: r²SCAN missed 6 measured shifts of Ti, Cr, Fe and Co between gases by 0.45 eV on average, or 18% (HSE06 by 0.30 eV). The scale of Zr is set in a metallic crystal, and carries over to other materials less well. On such scales r²SCAN's binding energies of gases were off from measurements by -0.1 to +0.1 eV for Sn, -1.2 to -0.3 eV for Ti, -1.1 to -0.3 eV for Cr, +0.3 to +0.4 eV for Fe and +0.2 to +0.9 eV for Co (at most 0.3%), and no other element was tested. A distance between such a line and another element's has that error too, and shifts between like compounds should be surer. On the molecules by which we chose the PAW files, r²SCAN's shifts differed on average from those of all-electron PySCF, whose whole core relaxes, by 0.03 eV for O (2%; 8 molecules; 0.05 eV in the final-state part alone), 0.05 eV for C (1%; 10 molecules; 0.03 eV in the final-state part alone) and 0.05 eV for Zr (2%; 4 molecules; 0.05 eV in the final-state part alone). In tests on a few insulators and semiconductors, a line moved by 0.03 eV on average and 0.16 at most with the holes twice as far apart, at the same coverage (21 holes, in PBEsol); by 0.03 eV on average and 0.10 at most with a thicker slab (9 holes, in PBEsol); by 0.01 eV on average and 0.08 at most with a finer k-mesh (15 holes, in PBEsol); by 0.03 eV on average and 0.13 at most with a cutoff of 600 eV and exact projectors (9 holes, in r²SCAN). Between our thin slabs of one compound, the distance of the substrate's own lines from each other varies by up to about 0.4 eV (0.7 in SrTiO₃). No shift of a surface species from a free molecule was checked against measurements, and such a one also has the error of the face's vacuum level. The lines are for this coverage, and include the field of the species in the other cells. In three PBEsol tests outside metals, a quarter of the coverage moved a line by 0.14 to 0.37 eV, or 14 to 27% of the species' change to the vacuum level. A line also depends on its structure: bonds 0.02 Å shorter moved one molecule's Hf 4f by 0.22 eV.", "substrate": {"about": "Its own lines are of a hole on one atom near the clean slab's middle, which is only 5 Å under its outermost atoms, moved by their initial-state shifts to the mean of that element's atoms there.", "binding_energy_eV": {"Zr 3d5/2": {"r²SCAN": 186.1, "HSE06": 186.12, "PBEsol": 185.78}, "O 1s": {"r²SCAN": 534.66, "HSE06": 534.63, "PBEsol": 534.83}}, "standard_deviation_of_those_atoms'_levels_in_r²SCAN_eV": {"Zr": 0.05, "O": 0.22}, "electronic_permittivity_in_the_slab's_middle_in_r²SCAN": 4.9, "change_of_the_vacuum_level_from_the_clean_face's_in_r²SCAN_eV": -0.23}, "lines": [{"line": "O 1s", "atom": "O1", "which_is": "O in EtOH, bonded to H and C, and to Zr of the surface", "atoms_like_it_with_itself": 1, "bond_lengths_ang": {"H": [1.05], "C": [1.44], "surface Zr": [2.23]}, "hydrogen_bonds": ["donated to O, 1.47 Å from the H"], "height_over_the_clean_face's_outermost_heavy_atom_ang": 0.5, "binding_energy_eV": {"r²SCAN": 537.2, "HSE06": 537.2, "PBEsol": 537.24}, "shifts": [{"from": "the substrate's own line", "eV": {"r²SCAN": 2.54, "HSE06": 2.57, "PBEsol": 2.41}, "initial-state_part_in_r²SCAN_eV": 1.33, "final-state_part_in_r²SCAN_eV": 1.21}, {"from": "free EtOH's O bonded to H and C", "eV": {"r²SCAN": -1.56, "HSE06": -1.56, "PBEsol": -1.59}, "initial-state_part_in_r²SCAN_eV": 0.74, "final-state_part_in_r²SCAN_eV": -2.3}], "in_r²SCAN": {"bader_charge_without_and_with_the_hole_e": [-1.27, -0.76], "species'_gain_of_bader_electrons_with_the_hole": 0.22, "correction_for_the_hole's_images_already_included_eV": 2.54}}, {"line": "C 1s", "atom": "C2", "which_is": "C in EtOH, bonded to 2 H, O and C", "atoms_like_it_with_itself": 1, "bond_lengths_ang": {"H": [1.09, 1.1], "O": [1.44], "C": [1.51]}, "height_over_the_clean_face's_outermost_heavy_atom_ang": 1.3, "binding_energy_eV": {"r²SCAN": 291.24, "HSE06": 291.3, "PBEsol": 291.19}, "shifts": [{"from": "free EtOH's C bonded to 2 H, O and C", "eV": {"r²SCAN": -1.1, "HSE06": -1.08, "PBEsol": -1.17}, "initial-state_part_in_r²SCAN_eV": 0.43, "final-state_part_in_r²SCAN_eV": -1.53}], "in_r²SCAN": {"bader_charge_without_and_with_the_hole_e": [0.47, -0.6], "species'_gain_of_bader_electrons_with_the_hole": 0.16, "correction_for_the_hole's_images_already_included_eV": 2.68}}, {"line": "C 1s", "atom": "C3", "which_is": "C in EtOH, bonded to 3 H and C", "atoms_like_it_with_itself": 1, "bond_lengths_ang": {"H": [1.09, 1.09, 1.09], "C": [1.51]}, "height_over_the_clean_face's_outermost_heavy_atom_ang": 2.8, "binding_energy_eV": {"r²SCAN": 290.09, "HSE06": 290.11, "PBEsol": 290.08}, "shifts": [{"from": "free EtOH's C bonded to 3 H and C", "eV": {"r²SCAN": -0.64, "HSE06": -0.64, "PBEsol": -0.69}, "initial-state_part_in_r²SCAN_eV": 0.47, "final-state_part_in_r²SCAN_eV": -1.11}], "in_r²SCAN": {"bader_charge_without_and_with_the_hole_e": [0.01, -1.1], "species'_gain_of_bader_electrons_with_the_hole": 0.11, "correction_for_the_hole's_images_already_included_eV": 2.92}}, {"line": "Zr 3d5/2", "atom": "Zr4", "which_is": "surface Zr bonded to 6 O, and to O of the species", "atoms_like_it_with_itself": 1, "bond_lengths_ang": {"O": [2.08, 2.12, 2.15, 2.16, 2.19, 2.24], "species O": [2.23]}, "height_over_the_clean_face's_outermost_heavy_atom_ang": -1.7, "binding_energy_eV": {"r²SCAN": 186.15, "HSE06": 186.18, "PBEsol": 185.82}, "shifts": [{"from": "the substrate's own line", "eV": {"r²SCAN": 0.04, "HSE06": 0.06, "PBEsol": 0.04}, "initial-state_part_in_r²SCAN_eV": -0.04, "final-state_part_in_r²SCAN_eV": 0.08}], "in_r²SCAN": {"bader_charge_without_and_with_the_hole_e": [2.65, 2.7], "correction_for_the_hole's_images_already_included_eV": 2.24}}, {"line": "O 1s", "atom": "O5", "which_is": "surface O bonded to H and Zr", "atoms_like_it_with_itself": 1, "bond_lengths_ang": {"H": [0.96], "Zr": [2.13]}, "hydrogen_bonds": ["accepted from O, 1.47 Å from the H"], "height_over_the_clean_face's_outermost_heavy_atom_ang": 0.8, "binding_energy_eV": {"r²SCAN": 535.81, "HSE06": 535.77, "PBEsol": 535.89}, "shifts": [{"from": "the substrate's own line", "eV": {"r²SCAN": 1.15, "HSE06": 1.13, "PBEsol": 1.06}, "initial-state_part_in_r²SCAN_eV": -0.08, "final-state_part_in_r²SCAN_eV": 1.23}], "in_r²SCAN": {"bader_charge_without_and_with_the_hole_e": [-1.3, -0.8], "correction_for_the_hole's_images_already_included_eV": 2.5}}], "agreement_of_the_functionals": {"shifts_whose_sign_they_agree_on": 5, "shifts_whose_sign_they_disagree_on": 0, "other_shifts_within_0.1_eV_of_zero_in_one_or_more": 1, "their_mean_span": "0.07 eV, or 6% of the shifts' mean size"}, "clean_face's_top_atoms'_binding_energies_in_r²SCAN_eV": ["O bonded to H and 2 Zr, 0.0 Å deep: 535.68", "O bonded to H and 2 Zr, 0.3 Å deep: 536.22", "Zr bonded to 7 O, 1.2 Å deep: 186.55", "O bonded to 3 Zr, 1.2 Å deep: 534.07", "Zr bonded to 6 O, 1.7 Å deep: 185.88", "O bonded to 4 Zr, 2.6 Å deep: 534.58", "Zr bonded to 7 O, 2.0 Å deep: 186.24", "O bonded to 3 Zr, 1.8 Å deep: 534.34", "O bonded to 3 Zr, 2.8 Å deep: 534.17"], "structure": {"about": "In Å, with z along the outward normal. The atoms with lines are numbered, and the rest of the species and the slab's nearest atoms follow.", "cell_ang": [[11.97, 0.0, 0.0], [-4.981, 11.115, 0.0], [0.0, 0.0, 24.0]], "atoms": ["O1 0.00 0.00 0.00", "C2 -0.98 0.64 0.83", "C3 -0.69 0.38 2.29", "Zr4 -0.10 -0.30 -2.21", "O5 2.25 1.07 0.32", "H 0.29 0.77 2.57", "H -0.71 -0.69 2.50", "H -1.44 0.87 2.92", "H -1.95 0.22 0.55", "H -1.00 1.71 0.61", "H 0.95 0.38 0.23", "H 2.08 1.95 0.68", "O -2.05 -0.88 -1.79", "O 0.26 -2.28 -2.85", "Zr 2.90 1.29 -1.69", "O 1.92 -0.77 -1.62", "O -1.23 1.54 -2.13", "O 1.14 1.33 -3.00", "O -0.53 -0.32 -4.41", "H 4.54 0.07 0.10", "O -1.13 3.99 -0.72", "O 1.79 3.18 -1.37", "O 4.65 0.28 -0.83", "Zr -3.24 0.94 -2.14", "H -1.24 -2.80 -0.25", "H -0.62 4.64 -0.23", "O -4.49 -0.56 -1.38", "Zr 0.60 -2.17 -4.94", "O 4.32 2.90 -1.72", "Zr 0.00 3.16 -2.45", "Zr 2.40 -2.72 -2.12", "Zr 0.80 1.23 -5.23", "O 1.92 -0.59 -5.07"]}, "run_times": ["the ground state of a slab in VASP, in PBEsol and then r²SCAN and then HSE06, with its answer to a field (135 atoms): 3,559 s on 16 vCPUs (Intel Xeon).", "a core hole of a slab in VASP, in PBEsol and then r²SCAN and then HSE06, 5 runs (135 atoms): 1,942 to 3,461 s each on 16 vCPUs (AMD EPYC)."]}